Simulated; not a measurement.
{"formula": "Na6O(AsO4)I", "space_group": "F-43m", "property": "refractive index and optical absorption", "method": {"name": "r²SCAN by independent particles, moved to HSE06's gap, without excitons, local fields, phonons or spin–orbit coupling", "program": "dft", "known_error": "In our tests on 54 crystals with direct gaps over 1.2 eV, it missed the refractive index measured below the gap by 3% on average, while Abbe numbers were about a quarter too high, and absorption near the edge was often only half the measured."}, "notes": ["The onsets share the error of HSE06's gap. In our tests on 150 semiconductors to which it gave 1 to 4 eV, HSE06 missed the measured gap by 0.3 eV on average, and was up to about 1 eV too narrow in ionic ones.", "The remaining notes are on the crystal's structure and ground state.", "The gap in r²SCAN is typically 20 to 30% too narrow, by our tests."], "structure": {"cell": {"a": 9.616}, "sites": [["Na", "24f", 0.2344, 0, 0], ["As", "4c", 0.25, 0.25, 0.25], ["O", "4a", 0, 0, 0], ["O", "16e", 0.3521, 0.3521, 0.3521], ["I", "4d", 0.75, 0.75, 0.75]], "relaxed_in": "r²SCAN", "starting_structure": "a calculated one, made by putting other elements into a structure from the Materials Project or the Crystallography Open Database and relaxing it with the learned potential PET-OMat"}, "values": {"refractive_index_at_long_wavelengths": 1.64, "electronic_permittivity": 2.7, "refractive_index_at_589_nm": 1.67, "abbe_number": 29, "onset_of_direct_absorption_at_1_per_μm_eV": 3.72, "onset_above_band_gap_eV": 0.08, "onset_of_direct_absorption_at_10_per_μm_eV": 5.96, "direct_absorption_at_589_nm_per_μm": 0, "efficiency_of_an_ideal_solar_cell_0.5_μm_thick_by_direct_absorption_percent": 0.5}, "ground_state": {"method": "r²SCAN", "program": "dft", "energy_above_hull_meV_per_atom": 0, "magnetic_order": "none"}, "notes_on_the_results": {"notes": ["Every transition is moved up by 0.96 eV, which makes the least direct gap 3.69 eV, as in HSE06. The band gap in HSE06 is 3.63 eV, and without phonons nothing is absorbed between the two.", "The transition across r²SCAN's least direct gap, at Γ, is allowed: its Kane energy 2|p|²/m is 1.38 eV, as a mean over polarisations. That is summed over the 3 transitions within about 0.03 eV of the lowest.", "Up to 11 eV, the mean ε₂, smoothed by 0.1 eV, has peaks of 1.7 at 6.2 eV, 2.4 at 7.5 eV, 2.3 at 8.1 eV and 5.2 at 10.1 eV."]}, "run_times": {"this_property": ["HSE06 single point (13 atoms, 4×4×4 k-mesh): 16 s on 16 vCPUs (Intel Xeon).", "r²SCAN single point with independent-particle optics (13 atoms, 4×4×4 k-mesh, 104 bands, k·p interpolation between the k-points): 48 s on 4 vCPUs (Intel Xeon).", "r²SCAN single point with independent-particle optics (13 atoms, 4×4×4 k-mesh, 1 k-point for the optics, 23 empty bands): 14 s on 4 vCPUs (Intel Xeon).", "Together these used 8.4 vCPU-minutes."]}}